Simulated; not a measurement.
{"formula": "Ta2Cr4C3As3", "space_group": "C2/c", "property": "relaxed structure and formation energy", "method": {"name": "r²SCAN", "program": "dft", "known_error": "On magnetic metals in our tests, it missed measured formation enthalpies by 0.08 eV per atom and volumes by 2% on average. Its competing phases and elements may have used any of our builds. Put on one zero, their energies agreed within 0.13 meV per atom in nine of ten, but about one magnetic run in fifty ended in another state."}, "notes": ["A learned potential took the relaxation's first steps, and DFT finished it. No distortion of lower symmetry was looked for, except any that an order of spins or orbitals brings, so the crystal may be unstable against one.", "The values with spin–orbit coupling rest on a further run, with no atom moved and the spins started along c. All the others leave it out.", "The hull is built from a list of measured and predicted phases of these elements, in the same method. Most of those were relaxed by a learned potential and then loosely by DFT, which in a few left the potential's cell as it was.", "In our tests the cohesive energies of 22 transition metals missed by 0.4 eV per atom on average, and a compound carries its elements' errors in proportion.", "The states at the Fermi level are averaged over about 0.1 eV.", "A label such as Cr1 counts that element's sites, in the structure's order.", "Our list of phases has no other structure of this formula, so none was compared.", "r²SCAN puts the magnetic metals Cr, Fe and Co too low in energy beside many of their compounds, so one that has been made can seem unstable, most of all where that element is among its competing phases. In our tests, the formation energies of CoSb, Co₂P, Zr₂Co, HfCo₂, FeGe, FeSi and Cr₃Si lay about 0.1 to 0.2 eV per atom above measured ones, but those of Pt's alloys with Cr or Fe (CrPt₃, FePt, FePt₃ and Fe₃Pt) lay about as far below.", "A non-collinear magnetic order, of which none was calculated, may be lower.", "r²SCAN can give a metal moments that are too large, or that the real one lacks, and can choose the wrong order."], "caution": "Some of these results are doubtful; see the notes after them.", "values": {"formation_energy_eV_per_atom": -0.277, "energy_above_hull_meV_per_atom": 156, "cohesive_energy_eV_per_atom": 5.39, "band_gap_eV": 0.0, "states_at_fermi_level_per_eV_per_atom": 0.49, "unenhanced_sommerfeld_coefficient_mJ_per_K2_per_mol_of_atoms": 1.15, "density_g_per_cm3": 8.93, "volume_Å3_per_atom": 12.87, "magnetic_order": "antiferromagnetic", "kind_of_order_is_decided_in_this_method": true, "net_moment_μB_per_formula_unit": 0.0, "formation_energy_with_spin_orbit_eV_per_atom": -0.276, "band_gap_with_spin_orbit_eV": 0.0, "states_at_fermi_level_with_spin_orbit_per_eV_per_atom": 0.48, "dimensions_of_bonding": 3, "is_polar": false, "nearest_neighbours_Å": {"Cr–C": 2.12, "Ta–C": 2.15, "Cr–As": 2.53}, "neighbours": {"Ta": "3 C (1 at 2.15, 1 at 2.17 and 1 at 2.18 Å), 3 As (1 at 2.63, 1 at 2.64 and 1 at 2.66 Å), 8 Cr at 2.86 to 3.30 Å and 2 Ta at 2.95 and 3.45 Å [TaC₃As₃ octahedron, angles 82 to 97°]", "Cr1 and Cr2": "3 C at 2.12 to 2.16 Å, 3 As at 2.53 to 2.57 Å, 2 Cr at 2.77 to 2.79 Å and 4 Ta at 2.86 to 3.30 Å [CrC₃As₃ octahedron, angles 75 to 99°; 3 more Cr at 3.20 to 3.28 Å]", "C1 and C2": "4 Cr at 2.12 to 2.16 Å and 2 Ta at 2.15 to 2.18 Å", "As1 and As2": "4 Cr at 2.53 to 2.57 Å and 2 Ta at 2.63 to 2.66 Å"}, "lowest_mixture_of_other_formulas": [{"formula": "CrAs", "space_group": "P6_3/mmc", "share_of_atoms": 0.5, "formation_energy_eV_per_atom": -0.404, "structure_is_from": "the Materials Project"}, {"formula": "Ta2Cr2C3", "space_group": "C2/m", "share_of_atoms": 0.292, "formation_energy_eV_per_atom": -0.396, "structure_is_from": "Alexandria"}, {"formula": "TaC", "space_group": "Fm-3m", "share_of_atoms": 0.167, "formation_energy_eV_per_atom": -0.688, "structure_is_from": "the Materials Project"}, {"formula": "C", "share_of_atoms": 0.042}], "energy_above_that_mixture_meV_per_atom": 156}, "structure": {"cell": {"a": 9.727, "b": 5.586, "c": 11.826, "beta": 106.02}, "sites": [["Ta", "8f", 0.0534, 0.0862, 0.902], ["Cr", "8f", 0.1145, 0.4225, 0.0919], ["Cr", "8f", 0.2165, 0.4138, 0.4086], ["C", "4c", 0.25, 0.25, 0], ["C", "8f", 0.0821, 0.247, 0.5], ["As", "4e", 0, 0.5576, 0.25], ["As", "8f", 0.1785, 0.0956, 0.2495]], "relaxed_in": "r²SCAN", "before_relaxation": {"source": "a calculated one from the Open Quantum Materials Database", "space_group": "C2/c", "cell": {"a": 9.374, "b": 5.396, "c": 12.05, "beta": 104.92}, "sites": [["Ta", "8f", 0.0513, 0.0843, 0.8992], ["Cr", "8f", 0.1115, 0.4204, 0.0838], ["Cr", "8f", 0.2206, 0.414, 0.4159], ["C", "4c", 0.25, 0.25, 0], ["C", "8f", 0.0847, 0.255, 0.5], ["As", "4e", 0, 0.5439, 0.25], ["As", "8f", 0.1861, 0.1027, 0.2502]]}}, "notes_on_the_results": {"notes": ["Through its 3 C and 3 As, Ta shares a face with 1 Ta, edges with 1 Ta and 8 Cr, and corners with 1 Ta (Ta–C–Ta 180°) and 8 Cr. Through its 3 C and 3 As, each Cr shares a face with 1 Cr, edges with 4 Ta and 5 Cr, and corners with 4 Ta and 5 Cr (Cr–C/As–Cr 143 to 180°).", "The formation energy is relative to bcc Ta, antiferromagnetic bcc Cr, graphite and black As (not its usual form).", "Against the structure on which the magnetic orders were first compared, the lowest one's relaxation strains the crystal by up to 1.6% and shifts atoms by up to 0.06 Å."]}, "run_times": {"relaxation_and_ground_state": ["The learned potential PET-OMat, first guess at the structure, which DFT may not use (24 atoms): 11 s on 4 vCPUs (AMD EPYC).", "r²SCAN single point (24 atoms, 36 k-points, spin-polarised): 49 s on 4 vCPUs (Intel Xeon).", "r²SCAN single point, 65 runs: from 11 s (24 atoms, 144 k-points, light settings) to 3.5 min (48 atoms, 144 k-points, spin-polarised) on 16 vCPUs (Intel Xeon), summing to 62 min.", "r²SCAN relaxation, 7 runs: from 43 s (24 atoms, 144 k-points, 7 steps) to 4.2 min (48 atoms, 72 k-points, spin-polarised, 7 steps) on 16 vCPUs (Intel Xeon), summing to 13 min.", "r²SCAN single point with band energies (24 atoms, 288 k-points, bands at 219 k-points, spin-polarised): 76 s on 16 vCPUs (AMD EPYC).", "r²SCAN single point with density of states (24 atoms, 64 k-points, 512-point k-mesh for the density of states, spin-polarised): 31 s on 16 vCPUs (AMD EPYC).", "r²SCAN+SOC single point with density of states (24 atoms, 64 k-points, 512-point k-mesh for the density of states): 6.4 min on 16 vCPUs (Intel Xeon).", "Together these used 22 vCPU-hours."]}}